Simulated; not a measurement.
{"material": "amorphous SiO₂/largely crystalline HfO₂ with an oxide layer of 75% Y and 25% Nb", "family": "dipole layers between amorphous silica and largely crystalline hafnia", "design": {"dopant": "Nb", "codopant": "Y", "share": 75}, "added_cations_1e14_per_cm2": {"Nb": 1.81, "Y": 5.44}, "method": "Learned potentials made this structure. NEP89 quenched the two films, and PET-MAD relaxed them, and then, with every mass set to 25 u, melted the middle of the stack at 5000 K, held it at 3200 K for 4.5 ps, cooled it to 1400 K in 9 ps and then to 100 K, and relaxed it. r²SCAN at 500 eV (PAW, Γ point, dipole correction) then relaxed it for up to 12 steps, towards 0.12 eV/Å. Atoms tagged 0 stayed where the potentials put them, and those tagged 2 moved as one body. The undoped stacks' and crystalline oxides' values were calculated beforehand in the DFT code, with the same PAW files. A threshold shift is the vacuum step of a blank, which is the same stack with a layer of HfO₂, less this stack's.", "check_against_measurements": "This method missed its check: for six elements, differences between mean shifts were 0.32 V off, where 0.25 was allowed and predicting no change gives 0.44. That supports a large change's direction, and not its size. The other quantities are unchecked. No measured shift was compared for Nb. Measured with Y alone, in other stacks: −0.14 V for 0.1 nm of its oxide, and −0.22 V for 0.7 nm (Zheng et al., IEEE Transactions on Electron Devices, 2022).", "limits": "There is no silicon channel, gate metal or fixed charge, and the layer was put at the interface by hand. The potentials have no explicit long-range electrostatics. PET-MAD's energies favour large dipoles more than r²SCAN's do, so it probably exaggerates differences between layers. The slab's free faces can set its gap. The melt's height is fixed by an assumed volume for each oxide, which the added thickness mostly repeats.", "note": "This is one small glass. Its step scatters from glass to glass by 0.6 to 1.2 V, depending on the layer, so only the mean of many is a prediction. A state's shares are as the DFT code divides it among the atoms, and another division would give other shares.", "zero_of_the_shifts": "The blank only adds HfO₂ to HfO₂, which should shift nothing, yet its vacuum step lies 0.26 ± 0.05 V from that of the stack with no layer, for an unknown cause. So the zero of these shifts is unsure by about that much, and those from the blank were mostly more negative than the measured ones.", "threshold_shift_of_all_cells_V": {"mean": -0.374, "standard_error": 0.071, "cells": 128, "mean_from_the_stack_with_no_layer": -0.109}, "r2SCAN": {"vacuum_step_hafnia_less_silica_eV": -0.157, "slab_gap_eV": 3.632, "highest_filled_state_shares": {"O": 0.94, "Si": 0.0, "Hf": 0.04, "Y": 0.01, "Nb": 0.0}, "lowest_empty_state_shares": {"O": 0.34, "Si": 0.0, "Hf": 0.04, "Y": 0.07, "Nb": 0.54}, "threshold_shift_V": -0.841, "largest_force_left_eV_per_angstrom": 0.098, "dopants": {"Nb": {"effective_coordination_number": 4.27, "oxygen_bond_angstrom": 1.89, "share_of_its_oxygens_on_Si": 0.0, "share_of_its_oxygens_on_Hf": 0.5}, "Y": {"effective_coordination_number": 5.19, "oxygen_bond_angstrom": 2.268, "share_of_its_oxygens_on_Si": 0.25, "share_of_its_oxygens_on_Hf": 0.75}}, "Si_O_Si_bridges": 44, "oxygens_on_one_Si": 8, "O_O_bonds": 0}, "structure_from_the_learned_potentials": {"cell_angstrom": [10.5, 10.5, 30.0], "elements": "O O Si Si Si Si O Si O O O Si O O O O O O O O Si Si Si Si O O O O O O O Si O O O O O O Si O Si O O O Si Si Si Si O O Si Si Si O O O Si O O O O O O Si Si Si O O O O O O Hf O O O Hf O Hf O O Hf Hf O Hf O O O O Hf O Hf Hf O O O O O O O O O O O O O O O O Hf O O Hf Hf O Hf O O O O Hf Hf Hf O Hf Hf Hf Hf O O O O O O Hf O O O O Hf Hf O O Hf Y Nb Y Y O O Y O Y O O O O O O O Y O O O Nb O", "tags": "0100001111100111010100100100001000100110110110111110111110110001001100001121112222212221222111221122212121111112122221121212122112112221121121211111111111111111111111", "positions_angstrom": [[1.488, 1.186, 7.286], [3.604, 1.351, 10.366], [5.208, 3.607, 6.63], [2.001, 6.512, 8.851], [0.108, 1.765, 7.98], [2.524, 10.424, 7.06], [9.513, 2.7, 11.56], [5.683, 1.364, 13.072], [3.141, 3.52, 11.726], [4.836, 9.438, 10.352], [6.422, 2.786, 12.849], [10.142, 4.735, 8.28], [2.964, 9.984, 8.579], [10.052, 8.401, 10.359], [7.449, 8.865, 11.131], [7.357, 7.336, 15.489], [0.076, 7.246, 5.486], [9.004, 5.746, 16.684], [6.92, 10.474, 6.499], [5.296, 8.788, 12.851], [5.449, 0.636, 6.832], [6.545, 5.991, 6.772], [3.876, 4.953, 11.77], [3.738, 6.014, 6.495], [5.057, 3.62, 8.246], [6.547, 3.881, 10.389], [7.717, 6.801, 6.016], [5.443, 2.107, 6.153], [2.614, 6.814, 5.662], [1.752, 9.341, 6.128], [1.981, 7.208, 10.287], [5.653, 4.68, 9.31], [9.348, 0.839, 7.471], [1.266, 7.563, 7.855], [0.21, 4.998, 12.012], [9.539, 5.99, 7.46], [3.376, 6.123, 8.08], [1.971, 9.422, 11.633], [9.432, 4.286, 11.314], [9.103, 8.836, 6.601], [5.965, 9.452, 11.525], [0.413, 1.791, 9.535], [10.342, 3.314, 7.5], [6.13, 0.755, 14.475], [6.574, 4.108, 11.986], [9.23, 7.217, 6.416], [2.948, 1.912, 11.734], [8.336, 7.291, 16.798], [4.407, 5.292, 10.254], [9.286, 4.562, 9.713], [10.437, 1.484, 11.036], [4.172, 0.146, 9.458], [1.02, 8.254, 11.123], [8.069, 4.792, 12.217], [0.766, 5.849, 14.548], [0.801, 7.48, 12.589], [1.113, 5.926, 12.986], [7.96, 9.428, 8.696], [3.979, 1.443, 12.974], [9.386, 0.239, 10.887], [6.523, 4.466, 6.204], [3.907, 4.44, 6.067], [3.986, 0.092, 6.313], [8.712, 9.378, 10.222], [1.427, 7.761, 6.238], [8.323, 10.082, 7.269], [5.338, 5.03, 12.546], [2.77, 5.878, 12.587], [5.176, 6.732, 6.305], [1.083, 5.178, 8.891], [6.45, 5.825, 8.422], [5.37, 0.556, 8.452], [7.542, 1.478, 20.397], [4.494, 2.255, 15.94], [7.562, 4.201, 22.691], [1.725, 2.464, 14.684], [6.017, 9.515, 18.729], [0.352, 0.154, 18.735], [7.563, 7.982, 24.07], [0.568, 6.735, 22.489], [4.063, 4.206, 22.701], [5.814, 5.317, 22.974], [4.061, 7.984, 24.076], [9.427, 5.498, 20.806], [5.813, 0.073, 22.983], [0.563, 4.205, 22.7], [9.313, 1.436, 24.463], [5.873, 2.793, 20.713], [2.312, 1.44, 24.47], [4.063, 2.736, 24.094], [5.813, 1.438, 24.46], [0.338, 1.41, 20.322], [7.7, 6.909, 20.231], [7.708, 0.058, 19.027], [2.313, 9.133, 24.507], [2.313, 3.885, 24.514], [2.359, 5.66, 20.877], [10.487, 0.511, 15.589], [9.309, 3.881, 24.512], [0.566, 9.459, 22.69], [4.055, 1.487, 22.507], [2.392, 8.052, 19.861], [2.311, 6.69, 24.454], [0.461, 5.965, 18.579], [7.561, 1.483, 22.505], [9.763, 8.094, 16.638], [6.749, 10.301, 16.768], [5.657, 5.513, 20.894], [9.106, 2.611, 19.963], [5.707, 4.22, 19.272], [2.476, 5.196, 16.828], [4.051, 6.735, 22.49], [0.556, 6.865, 20.381], [0.565, 7.983, 24.075], [5.815, 9.129, 24.502], [2.313, 0.079, 22.988], [7.563, 9.456, 22.684], [4.794, 8.496, 17.353], [6.744, 3.814, 15.598], [4.061, 9.46, 22.691], [4.001, 6.802, 20.378], [0.563, 2.736, 24.095], [4.234, 1.493, 20.366], [9.314, 6.686, 24.442], [0.664, 6.306, 16.602], [9.313, 5.316, 22.974], [2.312, 5.323, 22.979], [3.754, 6.856, 16.825], [5.802, 0.215, 20.825], [5.816, 3.882, 24.513], [4.31, 0.184, 18.792], [3.85, 3.117, 19.097], [5.811, 6.688, 24.441], [0.565, 1.488, 22.508], [7.563, 2.734, 24.091], [7.456, 5.276, 19.017], [9.27, 0.355, 21.004], [9.312, 9.126, 24.5], [1.035, 3.143, 19.415], [6.621, 2.015, 16.386], [9.314, 0.073, 22.984], [2.321, 0.64, 20.665], [7.561, 6.729, 22.487], [2.228, 3.443, 17.925], [9.448, 4.299, 18.733], [3.006, 1.353, 15.44], [3.136, 8.502, 13.345], [5.754, 9.034, 15.278], [8.684, 1.948, 16.676], [6.546, 2.625, 18.27], [8.066, 5.042, 14.746], [1.358, 1.538, 11.875], [9.171, 10.27, 17.328], [5.837, 8.0, 20.106], [4.177, 7.317, 14.965], [0.341, 3.707, 16.892], [9.365, 3.318, 14.345], [4.449, 5.855, 18.588], [3.36, 10.047, 14.935], [9.404, 7.96, 20.194], [2.33, 9.751, 18.464], [6.219, 0.53, 11.805], [2.27, 1.482, 17.194], [2.006, 7.818, 16.945], [10.316, 2.36, 15.565], [7.602, 7.851, 18.136]]}, "structure_after_r2SCAN": {"cell_angstrom": [10.5, 10.5, 30.0], "elements": "O O Si Si Si Si O Si O O O Si O O O O O O O O Si Si Si Si O O O O O O O Si O O O O O O Si O Si O O O Si Si Si Si O O Si Si Si O O O Si O O O O O O Si Si Si O O O O O O Hf O O O Hf O Hf O O Hf Hf O Hf O O O O Hf O Hf Hf O O O O O O O O O O O O O O O O Hf O O Hf Hf O Hf O O O O Hf Hf Hf O Hf Hf Hf Hf O O O O O O Hf O O O O Hf Hf O O Hf Y Nb Y Y O O Y O Y O O O O O O O Y O O O Nb O", "tags": "0100001111100111010100100100001000100110110110111110111110110001001100001121112222212221222111221122212121111112122221121212122112112221121121211111111111111111111111", "positions_angstrom": [[1.488, 1.186, 7.286], [3.606, 1.332, 10.369], [5.208, 3.607, 6.63], [2.001, 6.512, 8.851], [0.108, 1.765, 7.98], [2.524, 10.424, 7.06], [9.493, 2.63, 11.464], [5.767, 1.24, 12.959], [3.2, 3.45, 11.765], [4.823, 9.372, 10.269], [6.444, 2.692, 12.76], [10.142, 4.735, 8.28], [2.964, 9.984, 8.579], [10.071, 8.346, 10.32], [7.471, 8.771, 11.077], [7.587, 7.06, 15.286], [0.076, 7.246, 5.486], [9.241, 5.515, 16.578], [6.92, 10.474, 6.499], [5.342, 8.697, 12.737], [5.449, 0.636, 6.832], [6.545, 5.991, 6.772], [3.913, 4.889, 11.772], [3.738, 6.014, 6.495], [5.057, 3.62, 8.246], [6.566, 3.872, 10.36], [7.717, 6.801, 6.016], [5.443, 2.107, 6.153], [2.614, 6.814, 5.662], [1.752, 9.341, 6.128], [2.015, 7.207, 10.278], [5.653, 4.68, 9.31], [9.348, 0.839, 7.471], [1.266, 7.563, 7.855], [0.26, 4.909, 11.856], [9.539, 5.99, 7.46], [3.376, 6.123, 8.08], [1.957, 9.376, 11.668], [9.439, 4.212, 11.246], [9.103, 8.836, 6.601], [5.978, 9.372, 11.414], [0.437, 1.746, 9.523], [10.342, 3.314, 7.5], [6.318, 0.545, 14.276], [6.598, 4.049, 11.962], [9.23, 7.217, 6.416], [2.972, 1.851, 11.768], [8.544, 7.039, 16.606], [4.408, 5.262, 10.253], [9.251, 4.541, 9.666], [10.461, 1.421, 11.02], [4.172, 0.146, 9.458], [1.022, 8.217, 11.123], [8.111, 4.703, 12.187], [0.737, 5.626, 14.4], [0.767, 7.38, 12.538], [1.126, 5.827, 12.868], [7.96, 9.428, 8.696], [4.057, 1.305, 12.934], [9.418, 0.168, 10.88], [6.523, 4.466, 6.204], [3.907, 4.44, 6.067], [3.986, 0.092, 6.313], [8.736, 9.326, 10.203], [1.427, 7.761, 6.238], [8.323, 10.082, 7.269], [5.374, 4.969, 12.529], [2.781, 5.824, 12.521], [5.176, 6.732, 6.305], [1.083, 5.178, 8.891], [6.45, 5.825, 8.422], [5.37, 0.556, 8.452], [7.804, 1.156, 20.128], [4.782, 2.065, 15.776], [7.829, 3.878, 22.42], [1.999, 2.318, 14.517], [6.271, 9.21, 18.523], [0.647, -0.128, 18.465], [7.83, 7.659, 23.799], [0.834, 6.412, 22.218], [4.329, 3.884, 22.43], [6.08, 4.995, 22.703], [4.328, 7.662, 23.805], [9.68, 5.191, 20.545], [6.08, -0.25, 22.712], [0.829, 3.883, 22.429], [9.579, 1.113, 24.192], [6.13, 2.482, 20.483], [2.578, 1.118, 24.199], [4.329, 2.414, 23.823], [6.08, 1.115, 24.19], [0.604, 1.098, 20.071], [7.953, 6.59, 19.99], [7.984, -0.285, 18.78], [2.58, 8.81, 24.236], [2.579, 3.562, 24.242], [2.631, 5.338, 20.603], [10.889, 0.262, 15.404], [9.576, 3.558, 24.241], [0.832, 9.137, 22.42], [4.322, 1.165, 22.236], [2.649, 7.744, 19.6], [2.578, 6.368, 24.183], [0.813, 5.595, 18.376], [7.828, 1.16, 22.234], [9.963, 7.856, 16.435], [7.003, 10.012, 16.534], [5.896, 5.19, 20.626], [9.365, 2.253, 19.647], [5.956, 3.897, 19.039], [2.667, 4.979, 16.518], [4.317, 6.413, 22.219], [0.839, 6.574, 20.14], [0.831, 7.66, 23.804], [6.081, 8.806, 24.231], [2.579, -0.244, 22.717], [7.829, 9.133, 22.413], [5.03, 8.193, 17.147], [7.065, 3.545, 15.474], [4.328, 9.137, 22.42], [4.261, 6.493, 20.124], [0.829, 2.413, 23.824], [4.491, 1.194, 20.101], [9.58, 6.363, 24.171], [0.868, 6.089, 16.437], [9.579, 4.994, 22.703], [2.579, 5.0, 22.708], [3.958, 6.589, 16.589], [6.058, -0.106, 20.537], [6.082, 3.56, 24.242], [4.577, -0.082, 18.507], [4.103, 2.834, 18.875], [6.078, 6.366, 24.17], [0.831, 1.165, 22.237], [7.829, 2.411, 23.82], [7.691, 4.963, 18.788], [9.54, 0.038, 20.732], [9.578, 8.803, 24.229], [1.277, 2.889, 19.289], [6.891, 1.709, 16.192], [9.581, -0.25, 22.712], [2.593, 0.314, 20.392], [7.828, 6.407, 22.216], [2.443, 3.337, 17.832], [9.681, 4.011, 18.551], [3.251, 1.211, 15.332], [3.207, 8.41, 13.32], [5.967, 8.779, 15.081], [8.95, 1.618, 16.415], [6.832, 2.265, 18.085], [8.408, 4.767, 14.639], [1.374, 1.498, 11.864], [9.466, 10.01, 17.1], [6.075, 7.685, 19.887], [4.339, 7.11, 14.738], [0.555, 3.442, 16.723], [9.655, 3.03, 14.144], [4.655, 5.519, 18.32], [3.578, 9.873, 14.906], [9.673, 7.624, 19.898], [2.61, 9.473, 18.218], [6.235, 0.462, 11.629], [2.499, 1.418, 17.056], [2.225, 7.59, 16.722], [10.618, 2.104, 15.383], [7.788, 7.546, 17.938]]}, "run_times": ["melt and quench of 2 cells with the learned potential PET-MAD, 64 runs (166 atoms): 2,129 to 5,341 s each on 4 vCPUs (AMD EPYC, Intel Xeon).", "r²SCAN relaxation, 128 runs (166 atoms): 112 to 781 s each on 16 vCPUs (AMD EPYC, Intel Xeon).", "HSE06 single point, 4 runs (166 atoms): 390 to 720 s each on 16 vCPUs (AMD EPYC, Intel Xeon)."]}